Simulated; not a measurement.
{"material": "amorphous Si₅₇Mg₄₃ oxynitride with 27% N", "family": "silicate glasses and oxynitrides", "design": {"base": "Si", "second": "Mg", "second_percent": 43, "third": null, "third_percent": 0, "fourth": null, "fourth_percent": 0, "nitrogen": 27}, "nominal_atomic_percent": {"Mg": 18.04, "N": 15.67, "O": 42.37, "Si": 23.92}, "method": "The learned potential PET-MAD-S 1.6 cooled 6 melts of about 102 atoms (starting temperature 3600 to 4200 K) at 80 to 93 K/ps, with its pressure corrected to DFT's, to 45% of their starting temperature, and then to 300 K in a few ps. r²SCAN+rVV10 then relaxed each glass's atoms and volume at 0 K. Springs kept the hot anions from pairing. So fast a quench leaves more disorder than a real glass has, and the composition may really crystallise or unmix. VASP then calculated the cells in r²SCAN+rVV10 at one k-point, without spin. A cell counts as relaxed if no force is over 0.15 eV/Å. A learned potential proposes how the ions follow a strain or a field, and directions in which it slides are pinned. That can leave one cell's modulus a fifth too high. The moduli are Voigt's averages, an upper bound. Neighbours are counted within 1.32 times the cation's usual distance to its three nearest anions, and their means are over the cations. The mean bond length averages each kind of bond's median. The formation energy is from the elements' crystals and molecules, whose runs had their own cutoff and k-meshes, with no correction. The electrons' responses are plain r²SCAN's. The spectrum is of independent electrons on a finer mesh, with the empty bands raised by HSE06's shift. Tauc's line is fitted where α is 30,000 to 200,000 per cm, and no gap is given where it ends well below the cells' lowest transitions. The index is at 633 nm, from ε∞ in a finite field, with that spectrum's dispersion.", "check_against_measurements": {"summary": "Against measurements on dense films and bulk glasses of oxides and oxynitrides, this method's mean error, and its root-mean-square error in a change, were: density 1% low and 5% (45 cases); Young's modulus 18% low and 21% (29 cases); index 1% high and 3% (34 cases); dielectric constant κ 3% low and 37% (76 cases); Tauc gap 13% low and 23% (31 cases, and 1 with no value). Over amorphous materials of all sorts, they were 1% high and 2% for 50 bond lengths, and 1% high and 13% for 53 coordination numbers. No formation energy or thermal conductivity was compared.", "properties": {"density": {"bar": "met", "least_change_taken_as_resolved": "12%"}, "Young's modulus": {"bar": "missed, with an error in a change of 21% (23% among films), against a bar of 11% and 64% for predicting no change", "least_change_taken_as_resolved": "26%"}, "refractive index": {"bar": "missed, with an error in a change of 4.1% among films, against a bar of 3.5% and 19% for predicting no change", "least_change_taken_as_resolved": "7%"}, "dielectric constant κ": {"bar": "missed, with an error in a change of 37% (45% among films), against a bar of 15% and 90% for predicting no change", "least_change_taken_as_resolved": "45%"}, "Tauc gap": {"bar": "missed, with an error in a change of 23%, against a bar of 9% and 39% for predicting no change", "least_change_taken_as_resolved": "26%"}, "mean bond length": {"bar": "missed, with an error in a change of 2.7% among films, against a bar of 2% and 22% for predicting no change", "least_change_taken_as_resolved": "4%"}, "mean coordination number": {"bar": "missed, with an error in a change of 13% (15% among films), against a bar of 10% and 69% for predicting no change", "least_change_taken_as_resolved": "17%"}}}, "density_g_per_cm3": {"mean": 2.874, "standard_error": 0.028, "cells": 6}, "youngs_modulus_gpa": {"mean": 128.678, "standard_error": 4.289, "cells": 6}, "refractive_index": {"mean": 1.711, "standard_error": 0.009, "cells": 4}, "static_dielectric_constant": {"mean": 8.19, "standard_error": 0.447, "cells": 4}, "tauc_gap_ev": {"mean": 5.39, "standard_error": 0.101, "cells": 4}, "mean_coordination": {"mean": 4.363, "standard_error": 0.024, "cells": 6}, "mean_bond_length_angstrom": {"mean": 1.863, "standard_error": 0.005, "cells": 6}, "formation_energy_ev_per_atom": {"mean": -2.447, "standard_error": 0.01, "cells": 6}, "reuss_lower_bound_on_youngs_modulus_gpa": 121.752, "neighbours": {"Mg": {"N": {"number": 1.236, "median_distance_angstrom": 2.173}, "O": {"number": 3.6, "median_distance_angstrom": 2.037}}, "N": {"Mg": {"number": 1.417, "median_distance_angstrom": 2.173}, "Si": {"number": 2.271, "median_distance_angstrom": 1.727}}, "O": {"Mg": {"number": 1.535, "median_distance_angstrom": 2.037}, "Si": {"number": 1.422, "median_distance_angstrom": 1.642}}, "Si": {"N": {"number": 1.493, "median_distance_angstrom": 1.727}, "O": {"number": 2.514, "median_distance_angstrom": 1.642}}}, "spectrum": {"note": "Near and below the gap it includes the defect states that so fast a quench leaves.", "photon_energy_ev": [4.4, 4.9, 5.4, 5.9, 6.4, 6.9, 7.4, 7.9, 8.4], "epsilon_2": [0.0, 0.012, 0.036, 0.129, 0.268, 0.492, 0.816, 1.192, 1.647]}, "notes_on_the_results": {"remarks": ["HSE06's highest filled and lowest empty levels at Γ, which may be a defect's, lie 4.73, 4.54, 4.67, 4.82 eV apart in the cells. It puts the six levels on each side of the gap 0.97 eV further apart, on average, than r²SCAN does.", "Tauc's line is fitted to the cells' mean r²SCAN spectrum of independent electrons, raised by that much, where α is 30,000 to 200,000 cm⁻¹. α first reaches 10,000 cm⁻¹ at 5.55 eV and 100,000 cm⁻¹ at 7.05 eV.", "The cells' own indices are 1.734, 1.708, 1.710, 1.689, and those cells' mean density is 2.858 g/cm³."]}, "run_times": ["melt and quench on the learned potential PET-MAD-S 1.6 (with VASP's single points, to correct its pressure), 6 runs (100 to 105 atoms): 5,631 to 5,945 s each on 4 vCPUs (AMD EPYC).", "r²SCAN+rVV10 relaxation in VASP, 6 runs (100 to 105 atoms): 219 to 577 s each on 16 vCPUs (AMD EPYC).", "r²SCAN response to a field in VASP, 4 runs (100 to 105 atoms): 752 to 1,013 s each on 16 vCPUs (AMD EPYC).", "r²SCAN+rVV10 force constants in VASP, 4 runs (100 to 105 atoms): 408 to 471 s each on 16 vCPUs (AMD EPYC).", "r²SCAN+rVV10 elastic constants in VASP, 6 runs (100 to 105 atoms): 561 to 1,018 s each on 16 vCPUs (AMD EPYC, Intel Xeon).", "HSE06 levels in VASP, 4 runs (100 to 105 atoms): 78 to 95 s each on 16 vCPUs (AMD EPYC, Intel Xeon).", "r²SCAN optical spectrum in VASP, 4 runs (100 to 105 atoms): 375 to 536 s each on 16 vCPUs (AMD EPYC)."]}